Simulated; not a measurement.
{"reaction": "Ni(iPrCp)2 → Ni(iPrCp) + iPrCp", "what": "Loss of iPrCp from bis(isopropylcyclopentadienyl)nickel as a radical, in the gas", "ligands": {"iPrCp": "isopropylcyclopentadienyl"}, "about": "Each species is calculated as one uncharged molecule in vacuum, in its lowest form found, whatever its form in a real solid, liquid or vapour. Molecules are chosen to fill series, and some have never been made.", "series": ["Loss of iPrCp from M(iPrCp)2 as a radical, in the gas", "Loss of X from NiX2 as a radical, in the gas"], "method": {"program": "The DFT code, in Gaussian basis sets, with all electrons and scalar relativity (X2C).", "structures": "Shapes, conformers and spins were searched with the learned potential OrbMol-v2. The lowest few of each spin were then relaxed in PBE0-D3(BJ), which also gave the harmonic vibrations. That used x2c-TZVPPall on C and H, and the energies' basis on other atoms.", "energies": "Single points on those structures, each with a search for lower electronic states, in x2c-TZVPPall (quadruple zeta from K on) with added diffuse functions, and with no counterpoise correction. Open shells are unrestricted, and so is a singlet where that lowers it. Each species has the spin that is lowest in ωB97M-V, which is the main method. ωB97M(2) is a double hybrid. Its second-order term can fail badly for a partly filled d shell, above all in the first row.", "thermal_terms": "An ideal gas at 1 bar, of rigid rotors with PBE0-D3(BJ)'s unscaled harmonic vibrations. The entropy of modes under about 100 cm⁻¹ is damped by Grimme's formula. Only one conformer counts, so entropies and free energies of floppy molecules are rough. All the methods share these terms, and the spin–orbit shift.", "charges_and_bond_orders": "Intrinsic charges and spin populations come from the DFT code's own form of intrinsic atomic orbitals, and bond orders are Wiberg–Mayer indices in similar orbitals.", "spin_orbit_coupling": "Only degenerate radicals' first-order lowering is counted, from their PBE0 orbitals, or for a free atom from the DFT code's built-in PBE atom."}, "check_against_measurements": "This reaction counts as unchecked, as the check had too few cases like it. On 30 measured transition metals' bond enthalpies (nearly all to F, Cl or methyl, and none of them to Zr or Hf), ωB97M-V is off by a mean of 18 kJ/mol (4.8%), and passes the marks that were set beforehand.", "check_of_the_search": "Of 139 random reactions that were searched again, with 2.5 times the effort and other random starts, 0 of 263 species and 2 of 32 saddles came out over 4 kJ/mol lower. The largest fall in a barrier was 41 kJ/mol (13%). The reaction enthalpies moved by a mean of 0.1 kJ/mol (0.04%). That leaves out 1 whose repeat hadn't ended.", "products_less_reactants": {"enthalpy_at_298_K_kJ_per_mol": {"ωB97M-V": 340.6, "PBE0-D3(BJ)": 346.1, "r²SCAN-D4": 374.1, "ωB97M(2)": 373.7}, "agreement": "The 4 values agree on its sign. They span 33 kJ/mol, or 10% of ωB97M-V's.", "its_parts_kJ_per_mol": {"ωB97M-V electronic energy": 352.7, "spin–orbit shift": 0.0, "PBE0-D3(BJ) zero-point energy": -12.9, "heating to 298 K": 0.8}, "PBE0-D3(BJ)_entropy_at_298_K_J_per_mol_K": 212, "ωB97M-V_Gibbs_energy_at_1_bar_kJ_per_mol": {"298 K": 277, "500 K": 233, "700 K": 188}, "D3(BJ)_dispersion's_part_of_PBE0's_value_kJ_per_mol": 23.5}, "the_broken_bond_in_PBE0-D3(BJ)": {"ligand": "iPrCp", "binds": "by 5 of its 5 possible donor atoms", "distances_Å": {"Ni–C": [2.171, 2.177, 2.181, 2.181, 2.187]}, "sum_of_those_bonds'_orders": 0.89, "ligand's_intrinsic_charge_e": -0.58, "ligand's_Bader_charge_e": -0.42, "electronic_energy_to_part_the_unrelaxed_fragments_kJ_per_mol": 385, "their_relaxation_afterwards_kJ_per_mol": {"the rest": -7, "the ligand": -19}}, "repeat_with_ωB97M-V's_structures": {"reaction": {"enthalpy_at_298_K_kJ_per_mol": {"ωB97M-V": 339.8, "PBE0-D3(BJ)": 345.8, "r²SCAN-D4": 372.1, "ωB97M(2)": 370.2}, "change_from_the_first_kJ_per_mol": {"ωB97M-V electronic energy": 0.0, "zero-point energy": -1.1}}}, "ceilings_on_the_rate": {"method": "A rough ceiling, as no path was searched: the equilibrium constant, times the rate at which the two products would rejoin if every collision of hard spheres 5 Å across did so, and at most kT/h. A barrier to rejoining, a change of spin or the need to line up makes the real rate lower, perhaps by powers of ten. It's the forward rate alone, in the high-pressure limit, so a small molecule at a reactor's pressure can be far slower, and a surface far faster. The rates aren't checked against measurements, and an error of 10 kJ/mol changes one 8-fold at 300 °C. The methods share their entropies, whose error can be tenfold too, and isn't in the spread.", "200 °C": {"log10_of_the_rate_per_s": {"ωB97M-V": -16.7, "PBE0-D3(BJ)": -17.3, "r²SCAN-D4": -20.4, "ωB97M(2)": -20.3}, "spread_across_methods_in_powers_of_ten": 3.7, "in_ωB97M-V": {"set_by": "the products' parting", "ΔH_kJ_per_mol": 339, "log10_of_the_prefactor_of_exp(−ΔH/RT)_per_s": 20.8}}, "300 °C": {"log10_of_the_rate_per_s": {"ωB97M-V": -10.1, "PBE0-D3(BJ)": -10.6, "r²SCAN-D4": -13.1, "ωB97M(2)": -13.1}, "spread_across_methods_in_powers_of_ten": 3.1, "in_ωB97M-V": {"set_by": "the products' parting", "ΔH_kJ_per_mol": 338, "log10_of_the_prefactor_of_exp(−ΔH/RT)_per_s": 20.7}}, "400 °C": {"log10_of_the_rate_per_s": {"ωB97M-V": -5.5, "PBE0-D3(BJ)": -5.9, "r²SCAN-D4": -8.1, "ωB97M(2)": -8.0}, "spread_across_methods_in_powers_of_ten": 2.6, "in_ωB97M-V": {"set_by": "the products' parting", "ΔH_kJ_per_mol": 337, "log10_of_the_prefactor_of_exp(−ΔH/RT)_per_s": 20.7}}}, "species": [{"species": "Ni(iPrCp)2", "name": "bis(isopropylcyclopentadienyl)nickel", "formula": "C16H22Ni", "spin": "triplet", "⟨S²⟩_in_ωB97M-V": 2.011, "spins_tried": ["singlet", "triplet"], "electronic_energies_of_other_low_spins_over_this_one_kJ_per_mol": {"broken-symmetry singlet (a mixture of spins, with ⟨S²⟩ = 1.01 in ωB97M-V)": {"ωB97M-V": 42.4, "PBE0-D3(BJ)": 39.0, "r²SCAN-D4": 33.4, "ωB97M(2)": 23.5}}, "starts_relaxed": {"by the learned potential": 70, "by DFT, until clearly higher": 4}, "in_PBE0-D3(BJ)": {"bonds_to_the_centre": [{"ligand": "iPrCp", "count": 2, "binds": "by 5 of its 5 possible donor atoms", "distances_Å": {"Ni–C": [2.171, 2.177, 2.181, 2.181, 2.187]}, "sum_of_those_bonds'_orders": 0.89, "ligand's_intrinsic_charge_e": -0.58}], "angles_degrees": {"iPrCp–Ni–iPrCp": [179]}, "centre's_charge_e": {"intrinsic": 1.16, "Bader": 0.84}, "centre's_intrinsic_spin_population": 1.31, "dipole_moment_D": 0.41, "highest_filled_level_eV": -5.04, "orbital_gap_eV": 4.19, "zero_point_energy_kJ_per_mol": 883.0, "entropy_at_298_K_J_per_mol_K": 573, "strongest_harmonic_infrared_bands_[cm⁻¹,km/mol]": [[786, 92], [802, 73], [3043, 117], [3118, 104], [3129, 102]], "atoms_Å": "Ni 0.000 0.000 0.000; C 1.750 -1.144 0.588; C 1.353 -1.566 -0.709; C 2.204 -1.505 -1.942; C 1.382 -1.472 -3.221; C 3.188 -2.675 -1.964; C 0.043 -2.099 -0.589; C -0.359 -2.010 0.767; C 0.698 -1.419 1.496; H 2.693 -0.677 0.832; H 2.788 -0.579 -1.890; H 0.813 -2.397 -3.344; H 0.676 -0.640 -3.219; H 2.031 -1.369 -4.093; H 3.804 -2.689 -1.064; H 2.649 -3.624 -2.015; H 3.848 -2.612 -2.832; H -0.555 -2.492 -1.397; H -1.314 -2.316 1.167; H 0.695 -1.194 2.551; C -1.729 1.310 0.169; C -1.395 1.172 -1.204; C -2.265 0.643 -2.305; C -2.942 1.795 -3.046; C -3.298 -0.356 -1.805; C -0.083 1.690 -1.366; C 0.384 2.146 -0.109; C -0.635 1.910 0.842; H -2.652 0.995 0.630; H -1.613 0.126 -3.018; H -3.537 1.423 -3.883; H -2.205 2.500 -3.435; H -3.606 2.343 -2.373; H -4.010 0.123 -1.128; H -2.827 -1.181 -1.269; H -3.869 -0.768 -2.640; H 0.468 1.721 -2.295; H 1.355 2.571 0.091; H -0.581 2.124 1.898"}}, {"species": "Ni(iPrCp)", "name": "(isopropylcyclopentadienyl)nickel", "formula": "C8H11Ni", "spin": "doublet", "⟨S²⟩_in_ωB97M-V": 0.755, "spins_tried": ["doublet", "quartet"], "electronic_energies_of_other_low_spins_over_this_one_kJ_per_mol": {"quartet": {"ωB97M-V": 57.3, "PBE0-D3(BJ)": 30.8, "r²SCAN-D4": 11.2, "ωB97M(2)": 61.5}}, "starts_relaxed": {"by the learned potential": 66, "by DFT, until clearly higher": 4}, "in_PBE0-D3(BJ)": {"bonds_to_the_centre": [{"ligand": "iPrCp", "count": 1, "binds": "by 5 of its 5 possible donor atoms", "distances_Å": {"Ni–C": [2.117, 2.131, 2.136, 2.145, 2.16]}, "sum_of_those_bonds'_orders": 0.92, "ligand's_intrinsic_charge_e": -0.81}], "centre's_charge_e": {"intrinsic": 0.81, "Bader": 0.53}, "centre's_intrinsic_spin_population": 0.88, "dipole_moment_D": 2.08, "highest_filled_level_eV": -4.87, "orbital_gap_eV": 2.81, "zero_point_energy_kJ_per_mol": 439.1, "entropy_at_298_K_J_per_mol_K": 408, "strongest_harmonic_infrared_bands_[cm⁻¹,km/mol]": [[800, 52], [856, 36], [3103, 30], [3115, 50], [3127, 50]], "atoms_Å": "Ni 0.000 0.000 0.000; C 1.819 1.081 0.095; C 2.031 -0.107 -0.682; C 2.553 -0.153 -2.090; C 1.852 0.856 -2.990; C 2.473 -1.547 -2.692; C 1.753 -1.208 0.174; C 1.384 -0.703 1.459; C 1.462 0.713 1.422; H 1.975 2.091 -0.253; H 3.615 0.127 -2.050; H 2.293 0.859 -3.990; H 0.792 0.599 -3.087; H 1.915 1.869 -2.592; H 2.873 -1.550 -3.707; H 1.435 -1.888 -2.736; H 3.040 -2.273 -2.107; H 1.839 -2.252 -0.085; H 1.138 -1.303 2.322; H 1.287 1.387 2.246"}}, {"species": "iPrCp", "name": "isopropylcyclopentadienyl radical", "formula": "C8H11", "smiles": "CC(C)C1=CC=C[CH]1", "spin": "doublet", "⟨S²⟩_in_ωB97M-V": 0.766}], "run_times": ["search over shapes, conformers and spins, with the learned potential OrbMol-v2, 3 runs (19 to 39 atoms): 40 to 848 s each on 4 vCPUs (AMD EPYC, Intel Xeon).", "PBE0-D3(BJ) relaxations and vibrations, in the DFT code (39 atoms): 4,498 s on 16 vCPUs (Intel Xeon).", "single points in four functionals, with PBE0's charges and bond orders, in the DFT code, 3 runs (39 atoms): 710 to 1,445 s each on 16 vCPUs (AMD EPYC, Intel Xeon).", "PBE0-D3(BJ) relaxations and vibrations, in the DFT code, 2 runs (19 to 20 atoms): 66 to 1,506 s each on 8 vCPUs (AMD EPYC).", "single points in four functionals, with PBE0's charges and bond orders, in the DFT code, 5 runs (19 to 20 atoms): 61 to 1,181 s each on 8 vCPUs (AMD EPYC, Intel Xeon).", "PBE0-D3(BJ) single points of the two unrelaxed fragments, in the DFT code (20 atoms): 36 s on 16 vCPUs (AMD EPYC).", "ωB97M-V relaxation and vibrations, in the DFT code (39 atoms): 740 s on 32 vCPUs (AMD EPYC).", "ωB97M-V relaxation and vibrations, in the DFT code, 2 runs (19 to 20 atoms): 271 to 418 s each on 16 vCPUs (AMD EPYC, Intel Xeon)."]}